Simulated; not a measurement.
{"formula": "ZnV2O6", "space_group": "Pbcn", "property": "pair of antisites", "of": {"defect": "V and Zn on each other's sites", "charge": 0}, "method": {"name": "r²SCAN supercell, relaxed in a fixed cell", "program": "dft", "known_error": "It wasn't checked against measurement; in seven tests a larger cell changed it by up to 0.34 eV, and may change it by more where the two atoms aren't neighbours or leave their sites."}, "notes": ["Two nearby atoms of unlike elements, from among V and Zn, were exchanged in a supercell of 144 atoms that repeats every 11.1 Å, and all atoms were relaxed in the fixed cell.", "Only the neutral defect was calculated, though in a crystal with a gap a charged one may cost less.", "The remaining notes are on the crystal's structure and ground state.", "In our tests on thirteen oxides of pentavalent V, the gap in r²SCAN was from 13% narrower than the measured one to 30% wider, and more often wider."], "caution": "The crystal's structure or ground state is in some doubt; see the notes after the results.", "structure": {"cell": {"a": 13.515, "b": 5.589, "c": 4.778}, "sites": [["Zn", "4c", 0, 0.188, 0.25], ["V", "8d", 0.1627, 0.3158, 0.7464], ["O", "8d", 0.0837, 0.1247, 0.5988], ["O", "8d", 0.0984, 0.3997, 0.0516], ["O", "8d", 0.2467, 0.3644, 0.4046]], "relaxed_in": "r²SCAN", "starting_structure": "a calculated one from the Materials Cloud three-dimensional crystals database, as copied in the data set Massive Atomic Diversity"}, "values": {"energy_to_exchange_two_nearby_atoms_eV": 1.68}, "ground_state": {"method": "r²SCAN", "program": "dft", "energy_above_hull_meV_per_atom": 10, "magnetic_order": "none"}, "notes_on_the_results": {"notes": ["The cheapest pair is V–Zn (3.31 Å), whose exchange takes 1.68 eV.", "The mean distance to the atoms that were nearest to each site goes from 1.73 to 1.99 Å with Zn on V's site (3 O) and from 2.09 to 1.93 Å with V on Zn's site (6 O, which end at 1.66 to 2.22 Å). The only distance that shortens by 0.4 Å or more, to under 3.6 Å, is O–O, from 3.27 to 2.86 Å.", "The crystal's gap in r²SCAN is 2.45 eV, and the swap leaves 2.0 electrons in it, about 0.3 eV above the valence band. Its empty levels lie down to about 0.3 eV under the conduction band, and further filled levels lie up to about 0.1 eV above the valence band.", "A learned potential (PET-OMat) gave DFT its first guesses, and found no other low minimum by pushing the atoms around this pair, leaving aside any in which it goes back. Also relaxed: V–Zn (3.57 Å), 0.17 eV higher; V–Zn (3.34 Å), 0.90 eV higher; V–Zn (3.54 Å), 1.27 eV higher.", "The remaining notes are on the crystal's structure and ground state.", "Another structure of this formula, one from the Materials Project in space group C2/m, lies 6 meV per atom below the crystal."]}, "run_times": {"this_property": ["Choice of a supercell: 2 s on 16 vCPUs (AMD EPYC).", "The learned potential PET-OMat, relaxations of a supercell with an antisite pair (144 atoms, 4 defect positions): 4.4 min on 16 vCPUs (AMD EPYC).", "r²SCAN relaxation in a fixed cell, 5 runs (144 atoms, 6 k-points): from 1.7 min (6 steps) to 4.7 min (8 steps) on 16 vCPUs, summing to 14 min.", "r²SCAN single point, 9 runs (144 atoms): from 1.7 min (6 k-points, spin-polarised) to 2.5 min (16 k-points) on 16 vCPUs (AMD EPYC), summing to 18 min.", "r²SCAN single point, 2 runs (36 atoms): 17 s (24 k-points) and 34 s (64 k-points) on 4 vCPUs (AMD EPYC).", "Together these used 9.8 vCPU-hours.", "Its runs, timed or not, include those on the perfect crystal."]}}